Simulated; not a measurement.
{"title": "A matched pair for the selective deposition of Mo: Mo(PhEt)₂, with hexyne as the inhibitor, on TiN(100) and on Al₂O₃", "precursor": "Mo(PhEt)₂ [bis(ethylbenzene)molybdenum]", "inhibitor": "hexyne [3-hexyne]", "co-reactant": "H₂ [hydrogen]", "series": ["Selective deposition: each precursor, after hexyne [3-hexyne], on two surfaces. The first is bare TiN(100), and the second is amorphous Al₂O₃ with 7.2 OH per nm²", "Selective deposition: Mo(PhEt)₂ [bis(ethylbenzene)molybdenum], after each inhibitor, on two surfaces. The first is bare TiN(100), and the second is amorphous Al₂O₃ with 7.2 OH per nm²"], "method": "Plane-wave PAW DFT, on periodic slabs. Learned potentials quenched any glass and proposed the poses and paths, and r²SCAN+rVV10 refined the lowest, so it gives the structures, bond lengths and charges. The other functionals' energies are single points on those structures, with hybrids only where the slab has a gap. A lower pose or path may exist, and only a few sorts of first reaction were searched. On a layer those were up to three sorts at what is left of the surface, and one attack on the inhibitor.", "known_errors": "Such calculations failed our test of whether they predict a measured selectivity. A kinetic rule, which we fixed beforehand, turned their energies into a call of growth on one surface, on the other, or with no selectivity. It was right for 22 of 50 published cases (44%), where always saying “no selectivity” is right for 25. Of the 25 selective cases it got 6 and had 3 backwards, and it called 9 of the other 25 selective. Where all the functionals agreed it was right for 19 of 38. On 24 further cases it got 11, as does that same guess. This tests the slabs, the energies and that rule together, and says nothing of any one energy's accuracy. The simpler comparisons of rates that are given here weren't tested themselves, and neither they nor the methods' agreement should be read as a forecast of whether or where a film grows. Each surface is one small, ideal patch, which is taken to stay as it is. A rate is that of the most reactive site that was found, however scarce, so a face with few such sites can seem as reactive as one with many. Steps, grain boundaries, dirt, later reactions, the precursor's decomposition in the gas and the growth of nuclei are left out, so a ratio of first steps' rates isn't a film's selectivity. This method's transition states missed our check against measurements: r²SCAN+rVV10 put 18 of 19, mostly of small molecules on silicon and metals, lower against the gas than experiments do, and was off by 0.38 eV on average (76% of their mean size, or 3.7 decades in a rate at 250 °C), and rev-vdW-DF2 by 0.30 eV (59%). A second check judged r²SCAN+rVV10's mean errors by pass marks that we fixed beforehand. Its measurements are mostly of small molecules, and its desorptions mostly of weakly bound ones, near 200 K. The 55 free-energy barriers to desorption from metals were 22% off, mostly too high, which passes, but is no better than guessing one value for all (rev-vdW-DF2 was 30% off, mostly too low, and misses). Without Au and Ag r²SCAN+rVV10's error is 32%, which would miss. The 31 on bare oxides and graphite were 18% off, which passes (rev-vdW-DF2 was 29% off, and misses). The 20 prefactors of desorption were 1.5 decades off, mostly too high, which only just passes, but is no better than guessing one value for all. The 16 free-energy barriers to a first reaction on metals were 26% off, mostly too low, which misses (rev-vdW-DF2 was 26% off, mostly too low, and misses). The 14 free-energy barriers to a layer's decomposition on metals were 51% off, mostly too high, which misses, and is no better than guessing one value for all (rev-vdW-DF2 was 50% off, and misses). The worst was four times too high, in a perfect layer that left its fragments no free site, and 3 more layers gave no value. The 10 chances that a precursor reacts at a collision were 4.2 decades off, too high in 8, which misses, and is no better than guessing one value for all (rev-vdW-DF2 was 4.0 decades off, too high in 8, and misses). About half of those references are our estimates from the dose that saturates a face, whereas the calculation is for its best site. The 12 chances that H₂ or CH₄ reacts at a collision with a metal were 1.6 decades off, too high in 12, which passes (rev-vdW-DF2 was 1.0 decades off, too high in 10, and passes). The 43 full layers' densities were 27% off, which misses. On metals the outcome was right for 42 of 43 molecules that react on heating, and 18 of 27 that leave whole, which misses. Another 5 of its slowest cases hadn't ended. No rate was checked for a precursor of Mo, Ru or Hf, on a native oxide, or for any precursor on a layer. The Al₂O₃ slab isn't in its lowest form. The values here count from the slab as it was prepared, unless they say otherwise.", "definitions": "Energies are electronic ones, in eV, with no zero-point term. A binding energy, a top and a reaction energy count from the surface and the molecule apart, and are negative where they lie lower. A reaction's top is its highest saddle, or what stands in for one, and its products may lie higher still. Its barrier is that top above the whole molecule's bound state, as it's given. No barrier was searched between that state and the gas or a path's start, so the desorption barrier is taken as the binding's size. A reaction's values are those of the site where its path was followed, and its product may lie lower at another. A table of the fastest reaction's rates takes each method's own fastest at each temperature. But on a layer each reaction's way in from the gas was followed too, and gives the top where it's the harder step. A layer's loss counts from the intact layer, with any co-reactant apart. It's that of one of the better-held molecules, so a weaker one may go sooner, and the last ones later. A method that has no value for it is given r²SCAN+rVV10's in the fates. Those and the uptakes are a freshly dosed layer's, before any co-reactant. A star marks what is bound to the surface, and ·H a molecule or ligand that has taken up a hydrogen.", "rates": {"about": "Rates are by transition-state theory, from each named method's energies on r²SCAN+rVV10's structures, with a value for each temperature. The spread is the range of the methods' logarithms. rev-vdW-DF2 and optB88-vdW are close kin, so their agreement shows little. Gases are ideal, with their translation, rigid rotation, symmetry number and spin. Calculated vibrations are r²SCAN+rVV10's harmonic ones, of the whole molecule and of the surface's light atoms that it engages. A small imaginary one counts as real, and any under 50 cm⁻¹ is raised to that. Estimated vibrations come from a rule of ours, which turns a gas's rigid motions into soft vibrations and is fitted to calculated ones, so their prefactors are only typical ones. On 919 calculated states, most of them outside that fit, it misses the free energy's thermal part by 12% on average (about 13-fold in a rate at 280 °C), and by far more with bulky ligands, so it's shifted to match a like calculated state where there is one. For a bulky precursor that is bonded or reacting on an insulator's layer, that shift instead comes from fits of ours to how tightly its structure is held, made on about 4,000 calculated states. With each face left out in turn, they miss those states' thermal part by 5% on average (about threefold in a rate at 250 °C). They're less sure in the most crowded states, and at a top that is no saddle. On a conductor's layer the same fits are used, and are less sure, since they were made on insulators. They're corrected there by half of their mean miss on the clean face, for that precursor or else for others. Every site is taken to cover 0.2 nm², to match the calculated one, to ignore its neighbours and to trap each molecule that strikes it while it's empty. Desorption follows from that by detailed balance. “At once” marks a constant over kT/h, about 10¹³ s⁻¹, where this theory fails and no spread is given. A reaction's rate is how fast an unreacted site is converted for good, if that were its only reaction. A product can fall back until its by-product leaves, or until a further step uses it up, which is assumed to take a second. Only the time that a site spends unreacted is counted, so a rate can exceed that step's. A layer's group that leaves as a molecule counts as lost only once it's in the gas. An H atom that splits off an arriving molecule on a metal is assumed not to return. The rate includes the wait for a molecule, so it can't exceed the collisions, and methods that all reach that limit may still differ on the barrier. Tunnelling, other conformers and a weakly bound molecule's free gliding are left out, so the spread isn't the whole error. These are single steps on an ideal face, and not rates of growth.", "celsius": [150, 250, 350], "pressures_Pa": {"precursor": 10, "inhibitor": 100, "co-reactant": 100}}, "surfaces": {"TiN(100)": {"is": "bare TiN(100)", "work_function_eV": {"r²SCAN+rVV10": 2.79}}, "Al₂O₃": {"is": "amorphous Al₂O₃ with 7.2 OH per nm²", "note": "This is one patch of 1.1 nm² of one glass, whose sites differ from each other and from other patches'.", "slab's_band_edges_from_the_vacuum_eV": {"r²SCAN+rVV10": {"highest_filled": -6.72, "lowest_empty": -2.13}, "HSE06-D3(BJ)": {"highest_filled": -7.6, "lowest_empty": -1.92}}}}, "precursor_on_the_clean_surfaces": {"Al₂O₃": {"cell": "2.22 nm², 222 atoms before the gas, 1×1 k-points and 540 eV", "whole_molecule": {"shortest_distances_Å": {"its H to the face's Al": 2.77}, "bader_charge_of_the_bound_molecule_e": 0.02, "binding_energy_eV": {"r²SCAN+rVV10": -1.14, "rev-vdW-DF2": -0.96, "optB88-vdW": -1.32, "HSE06-D3(BJ)": -1.27, "spread": "0.36 eV (32%)"}, "vibrations": "calculated", "desorption": {"log10_prefactor_per_second_at_250_C": 18.2, "log10_rate_constant_per_second": {"r²SCAN+rVV10": [6.0, 8.3, 9.9], "rev-vdW-DF2": [8.1, 10.0, 11.3], "optB88-vdW": [3.8, 6.6, 8.4], "HSE06-D3(BJ)": [4.4, 7.1, 8.8], "spread": [4.3, 3.4, 2.9]}}}, "fastest_reaction_by_r²SCAN+rVV10_at_250_C": {"equation": "O–H* + Mo(PhEt)₂ → O–Mo(PhEt)(PhEt·H)*", "doubts": ["Some of these results are doubtful; see the notes after them."], "sort": "addition of the face's O–H to its PhEt ligand and its Mo", "lengths_at_its_top_Å": {"O–H, parting": 1.27, "H–C, forming": 1.35, "Mo–O, forming": 2.02}, "bader_charge_of_the_gas's_atoms_at_its_end_e": 0.69, "barrier_eV": {"r²SCAN+rVV10": 1.41, "rev-vdW-DF2": 1.42, "optB88-vdW": 1.35, "HSE06-D3(BJ)": 1.63, "spread": "0.28 eV (20%)"}, "top_eV": {"r²SCAN+rVV10": 0.27, "rev-vdW-DF2": 0.46, "optB88-vdW": 0.03, "HSE06-D3(BJ)": 0.36, "spread": "0.43 eV (159%)"}, "vibrations": "calculated", "log10_prefactor_per_second_at_250_C": 12.0, "notes_on_the_results": {"doubts": ["By r²SCAN+rVV10 at 250 °C its product mostly falls back, so its rate rests on the assumed further step, and would be higher if that is quicker.", "Its reaction energy is that of a lower form of the product, to which no way was calculated."]}}, "log10_rate_of_the_fastest_reaction_per_site_per_second": {"r²SCAN+rVV10": [-5.7, -7.6, -8.9], "rev-vdW-DF2": [-8.6, -10.0, -11.0], "optB88-vdW": [-3.4, -5.2, -7.0], "HSE06-D3(BJ)": [-6.7, -8.0, -9.3], "spread": [5.2, 4.8, 4.0]}, "other_reactions": [{"equation": "Mo(PhEt)₂ → Mo(PhEt)* + PhEt", "doubts": ["Some of these results are doubtful; see the notes after them."], "notes_on_the_results": {"doubts": ["Its saddle is very loose, or another motion's."]}}]}}, "inhibitor_on_the_clean_surfaces": {"TiN(100)": {"cell": "1.16 nm², 104 atoms before the gas, 3×3 k-points and 510 eV", "whole_molecule": {"shortest_distances_Å": {"its C to the face's Ti": 2.04}, "its_most_stretched_bond": "C–C, by 9%", "bader_charge_of_the_bound_molecule_e": -0.81, "binding_energy_eV": {"r²SCAN+rVV10": -1.14, "rev-vdW-DF2": -0.75, "optB88-vdW": -0.95, "spread": "0.39 eV (34%)"}, "vibrations": "calculated", "desorption": {"log10_prefactor_per_second_at_250_C": 17.9, "log10_rate_constant_per_second": {"r²SCAN+rVV10": [4.8, 7.4, 9.0], "rev-vdW-DF2": [9.4, 11.1, 12.2], "optB88-vdW": [7.0, 9.1, 10.5], "spread": [4.6, 3.7, 3.2]}}}, "fastest_reaction_by_r²SCAN+rVV10_at_250_C": {"equation": "hexyne → C₆H₉* + H*, by C–H scission, on the face's metal atoms", "doubts": ["Some of these results are doubtful; see the notes after them."], "sort": "scission of one of its C–H bonds on the face's metal atoms", "lengths_at_its_top_Å": {"C–H, parting": 1.64}, "bader_charge_of_the_gas's_atoms_at_its_end_e": -1.1, "barrier_eV": {"r²SCAN+rVV10": 1.34, "rev-vdW-DF2": 1.21, "optB88-vdW": 1.23, "spread": "0.13 eV (10%)"}, "top_eV": {"rev-vdW-DF2": 0.46, "optB88-vdW": 0.28}, "reaction_energy_eV": {"r²SCAN+rVV10": -0.83, "rev-vdW-DF2": -0.46, "optB88-vdW": -0.69, "spread": "0.37 eV (45%)"}, "vibrations": "calculated", "log10_prefactor_per_second_at_250_C": 13.6, "notes_on_the_results": {"doubts": ["By r²SCAN+rVV10 at 250 °C its H could return within a second, so its rate holds only if that H is carried off.", "Its reaction energy is that of a lower form of the product, to which no way was calculated."]}}, "log10_rate_of_the_fastest_reaction_per_site_per_second": {"r²SCAN+rVV10": [-0.8, 0.0, 0.2], "rev-vdW-DF2": [-3.1, -2.4, -1.8], "optB88-vdW": [-1.0, -0.6, -0.4], "spread": [2.3, 2.4, 2.0]}, "other_reactions": [{"equation": "hexyne → C₆H₁₀*, with new covalent bonds", "r²SCAN+rVV10": {"reaction_energy_eV": -0.85}, "notes_on_the_results": {"doubts": ["At 250 °C its product mostly falls back."]}}, {"equation": "hexyne → C₆H₉* + H*, by C–H scission, with the H going to the face's N", "r²SCAN+rVV10": {"top_eV": 0.12, "reaction_energy_eV": -0.33}, "notes_on_the_results": {"doubts": ["At 250 °C its product mostly falls back."]}}]}}, "inhibitor_layers": {"TiN(100)": {"form": "a layer of C₆H₉ from hexyne, held by C–Ti bonds (hexyne → C₆H₉* + ½ H₂)", "doubts": ["Some of these results are doubtful; see the notes after them."], "molecules_in_the_cell": 5, "molecules_per_nm2": 2.8, "height_Å": 5.1, "bonds_to_the_face": {"C–Ti": {"for_each_molecule": 2.0, "mean_Å": 2.38}}, "share_of_the_face_hidden_from_above": 0.89, "widest_opening_from_above_Å": 1.5, "widest_opening_with_one_missing_Å": 4.6, "energy_of_adding_the_first_eV": {"r²SCAN+rVV10": -0.92, "rev-vdW-DF2": -0.7, "optB88-vdW": -0.86, "spread": "0.22 eV (24%)"}, "notes_on_the_results": {"doubts": ["The program warned of the cell with 1 molecule (density in vacuum).", "The program warned of the cell with 2 molecules (density in vacuum).", "The program warned of the cell with 3 molecules (density in vacuum).", "The program warned of the cell with 4 molecules (density in vacuum).", "The program warned of the cell with 5 molecules (density in vacuum).", "The program warned of the cell with 6 molecules (density in vacuum).", "The program warned of the layer with a hole (density in vacuum)."]}}, "Al₂O₃": {"no_layer": "No layer was built, since by r²SCAN+rVV10 the whole molecule leaves within a second even at 100 °C, and no reaction that was found would leave a lasting product within an hour at 1 kPa and up to 400 °C."}}, "precursor_on_a_full_layer": {"TiN(100)": {"cell": "1.78 nm², with 235 atoms in the slab and its layer, 2×2 k-points and a cutoff of 510 eV", "whole_molecule": {"shortest_distances_Å": {"its H to an inhibitor's C": 2.62}, "height_of_its_Mo_above_the_undisturbed_layer's_highest_heavy_atom_Å": 2.4, "bader_charge_of_the_bound_molecule_e": 0.09, "binding_energy_eV": {"r²SCAN+rVV10": -0.79, "rev-vdW-DF2": -0.72, "optB88-vdW": -1.03, "spread": "0.31 eV (39%)"}, "vibrations": "estimated", "desorption": {"log10_prefactor_per_second_at_250_C": 18.4, "log10_rate_constant_per_second": {"r²SCAN+rVV10": [10.4, 11.9, 13.0], "rev-vdW-DF2": [11.2, 12.6, "at once"], "optB88-vdW": [7.5, 9.6, 11.0], "spread": [3.7, 3.0, null]}}}, "reactions": "No attack on the inhibitor was searched, since none of the usual sorts suits it and this precursor. The clean face's reaction Mo(PhEt)₂ → C₁₆H₁₉Mo* + H*, by C–H scission, with the H going to the face's N wasn't searched here. The products of scission of one of its C–H bonds on the face's metal atoms didn't keep their bonds as DFT relaxed them. The products of scission of its Mo–PhEt bond didn't keep their bonds as DFT relaxed them."}}, "precursor_on_a_layer_with_one_molecule_missing": {"TiN(100)": {"cell": "1.78 nm², with 220 atoms in the slab and its layer, 2×2 k-points and a cutoff of 510 eV", "not_searched": ["No attack on the inhibitor was searched, since none of the usual sorts suits it and this precursor.", "The clean face's reaction Mo(PhEt)₂ → C₁₆H₁₉Mo* + H*, by C–H scission, with the H going to the face's N wasn't searched here."], "whole_molecule": {"shortest_distances_Å": {"its H to the face's Ti": 2.74}, "height_of_its_Mo_above_the_undisturbed_layer's_highest_heavy_atom_Å": 0.1, "bader_charge_of_the_bound_molecule_e": 0.02, "binding_energy_eV": {"r²SCAN+rVV10": -1.05, "rev-vdW-DF2": -0.85, "optB88-vdW": -1.22, "spread": "0.37 eV (35%)"}, "vibrations": "estimated", "desorption": {"log10_prefactor_per_second_at_250_C": 18.4, "log10_rate_constant_per_second": {"r²SCAN+rVV10": [7.3, 9.4, 10.9], "rev-vdW-DF2": [9.7, 11.4, 12.5], "optB88-vdW": [5.3, 7.8, 9.5], "spread": [4.4, 3.6, 3.0]}}}, "fastest_reaction_by_r²SCAN+rVV10_at_250_C": {"equation": "Mo(PhEt)₂ → C₁₆H₁₉Mo* + H*, by C–H scission, on the face's metal atoms", "doubts": ["Some of these results are doubtful; see the notes after them."], "sort": "scission of one of its C–H bonds on the face's metal atoms", "lengths_at_its_top_Å": {"C–H, parting": 1.57}, "barrier_eV": {"r²SCAN+rVV10": 1.45, "rev-vdW-DF2": 1.52, "optB88-vdW": 1.53, "spread": "0.08 eV (6%)"}, "reaction_energy_eV": {"r²SCAN+rVV10": 0.2, "rev-vdW-DF2": 0.58, "optB88-vdW": 0.11, "spread": "0.47 eV (235%)"}, "vibrations": "estimated", "log10_prefactor_per_second_at_250_C": 12.0, "notes_on_the_results": {"doubts": ["By r²SCAN+rVV10 at 250 °C its H could return within a second, so its rate holds only if that H is carried off.", "Its saddle wasn't followed down to the reactants and the products."]}}, "log10_rate_of_the_fastest_reaction_per_site_per_second": {"r²SCAN+rVV10": [-6.6, -5.9, -5.4], "rev-vdW-DF2": [-9.9, -8.6, -7.6], "optB88-vdW": [-5.6, -5.1, -4.7], "spread": [4.3, 3.5, 2.9]}}}, "run_times": {"about": "Measured hours of all the calculations that this pair draws on, most of which other records share. A card is a GPU.", "programs": ["dft", "dft", "PET-MAD-S 1.6.0", "dft-python", "simple-dftd3 1.7"], "r²SCAN+rVV10": {"core_hours": 2190.89}, "rev-vdW-DF2": {"core_hours": 145.92}, "optB88-vdW": {"core_hours": 141.72}, "HSE06-D3(BJ)": {"core_hours": 0.75, "card_hours": 0.12}, "ωB97M-V": {"core_hours": 2.21, "card_hours": 0.07}, "searches, and other runs": {"core_hours": 753.98, "card_hours": 0.29}}}